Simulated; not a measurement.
{"formula": "LaPd4As2", "space_group": "P4_2/mnm", "property": "orbital make-up of the electronic states", "method": {"name": "r²SCAN, with Löwdin's projections of the states", "program": "our DFT code", "known_error": "In our tests on 61 crystals, our DFT code and VASP agreed within 0.05 eV on a centre and 1 point on a share nine times in ten, but another choice of orbitals often changes a share by 10 to 60% of itself, and typically moves a centre by 0.1 eV, or by 0.3 for an early metal's d and 0.7 for a metal's p."}, "notes": ["Our DFT code projects the states on free atoms' orbitals, made orthogonal by Löwdin's method, and our own script averages over energy, so counts and shares are approximate.", "A shell's centre is the mean energy of the middle 80% of its filled states, over all its element's atoms, and its marks are the means around their 10% and 90% points. Its count includes its share of the bonds, so a formally empty shell has one too.", "Energies are from the Fermi level, and states are counted down to −12 eV, or −17 for La 5d, As 4s and As 4p. A shell may have gaps between its marks, so its centre is a mean and needn't be a level. Weight in a distant band can pull a mark far out, and the centre too.", "Densities of states are of both spins, and are converged to about 5%, except beside narrow peaks and in dips. Those at the Fermi level are averaged over about 0.1 eV, so beside a steep edge they take in its tail.", "The rest of the states lies in shells that aren't named, such as most elements' outer s, or in no orbital, as between the atoms. Most metals' empty p shells aren't projected on, so their neighbours' counts and shares take in part of that weight.", "The d shell of La is wide enough to take in part of the neighbours' states, so its weight in the filled states and at the Fermi level can be too high.", "The f shell of La is empty in the free atom, so its count is mixed in from other states, and its weight in the filled states and at the Fermi level depends much on the projection."], "values": {"filled_shells": {"La 5d": {"electrons_per_atom": 2.1, "centre_eV": -3.0, "lower_mark_eV": null, "upper_mark_eV": -0.5}, "La 4f": {"electrons_per_atom": 0.2, "centre_eV": -2.02, "lower_mark_eV": -5.4, "upper_mark_eV": -0.3}, "Pd 4d": {"electrons_per_atom": 9.3, "centre_eV": -3.09, "lower_mark_eV": -5.1, "upper_mark_eV": -1.3}, "As 4s": {"electrons_per_atom": 1.5, "centre_eV": -11.64, "lower_mark_eV": -12.2, "upper_mark_eV": -5.8}, "As 4p": {"electrons_per_atom": 3.5, "centre_eV": -3.94, "lower_mark_eV": -6.0, "upper_mark_eV": -0.6}}, "states_at_the_fermi_level_per_eV_per_atom": 0.6, "mean_states_per_eV_per_atom_in_ranges_from_the_fermi_level": {"−1.5 to 0 eV": 0.68, "−0.3 to 0 eV": 0.54, "0 to 0.3 eV": 0.73, "0 to 1.5 eV": 0.36}, "shares_at_the_fermi_level_percent": {"Pd 4d": 47, "As 4p": 31, "La 5d": 13, "La 4f": 3, "As 4s": 2, "the rest": 6}, "states_at_the_fermi_level_per_eV_per_atom_of_its_element": {"La 5d": 0.53, "La 4f": 0.11, "Pd 4d": 0.49, "As 4s": 0.04, "As 4p": 0.64}}, "structure": {"cell": {"a": 7.834, "c": 4.071}, "sites": [["La", "2a", 0, 0, 0], ["Pd", "8i", 0.1551, 0.593, 0], ["As", "4f", 0.2808, 0.2808, 0]], "relaxed_in": "r²SCAN", "starting_structure": "a calculated one from the Alexandria database"}, "ground_state": {"method": "r²SCAN", "program": "our DFT code", "energy_above_hull_meV_per_atom": 0, "magnetic_order": "none"}, "notes_on_the_results": {"notes": ["Part of La 5d lies far down, among the s bands, which pull its lower mark down to −8.8 eV, so that isn't given as a value.", "Within 1.5 eV of the Fermi level the density of states, per eV and atom and averaged over about 0.1 eV, is highest (1.06) at the lower end of that range. Within 1.5 eV of the Fermi level it is lowest (0.18) at +0.70 eV."]}, "run_times": {"this_property": ["Our DFT code, r²SCAN single point with density of states (14 atoms, 225 k-points, 1,296-point k-mesh for the density of states): 34 s on 16 vCPUs (AMD EPYC)."]}}